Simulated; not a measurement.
{"formula": "Fe6ZnGe", "space_group": "P-6m2", "property": "relaxed structure and formation energy", "method": {"name": "r²SCAN", "program": "dft", "known_error": "On magnetic metals in our tests, it missed measured formation enthalpies by 0.08 eV per atom and volumes by 2% on average. Its competing phases and elements may have used any of our builds. Put on one zero, their energies agreed within 0.13 meV per atom in nine of ten, but about one magnetic run in fifty ended in another state."}, "notes": ["A learned potential took the relaxation's first steps, and DFT finished it. No distortion of lower symmetry was looked for, except any that an order of spins or orbitals brings, so the crystal may be unstable against one.", "The hull is built from a list of measured and predicted phases of these elements, in the same method. Most of those were relaxed by a learned potential and then loosely by DFT, which in a few left the potential's cell as it was.", "In our tests the cohesive energies of 22 transition metals missed by 0.4 eV per atom on average, and a compound carries its elements' errors in proportion.", "The states at the Fermi level are averaged over about 0.1 eV.", "A label such as Fe1 counts that element's sites, in the structure's order.", "The formation energy is relative to ferromagnetic bcc Fe, hcp Zn and diamond Ge.", "Our list of phases has no other structure of this formula, so none was compared.", "r²SCAN puts the magnetic metals Cr, Fe and Co too low in energy beside many of their compounds, so one that has been made can seem unstable, most of all where that element is among its competing phases. In our tests, the formation energies of CoSb, Co₂P, Zr₂Co, HfCo₂, FeGe, FeSi and Cr₃Si lay about 0.1 to 0.2 eV per atom above measured ones, but those of Pt's alloys with Cr or Fe (CrPt₃, FePt, FePt₃ and Fe₃Pt) lay about as far below.", "r²SCAN can give a metal moments that are too large, or that the real one lacks, and can choose the wrong order."], "values": {"formation_energy_eV_per_atom": -0.009, "energy_above_hull_meV_per_atom": 45, "cohesive_energy_eV_per_atom": 4.18, "band_gap_eV": 0.0, "states_at_fermi_level_per_eV_per_atom": 0.53, "unenhanced_sommerfeld_coefficient_mJ_per_K2_per_mol_of_atoms": 1.24, "density_g_per_cm3": 8.06, "volume_Å3_per_atom": 12.19, "magnetic_order": "ferromagnetic", "kind_of_order_is_decided_in_this_method": true, "net_moment_μB_per_formula_unit": 15.13, "dimensions_of_bonding": 3, "is_polar": false, "nearest_neighbours_Å": {"Fe–Fe": 2.48, "Fe–Ge": 2.58, "Fe–Zn": 2.58}, "neighbours": {"Fe1": "8 Fe (2 at 2.48, 4 at 2.55 and 2 at 2.69 Å), 2 Zn at 2.58 Å and 2 Ge at 2.62 Å [anticuboctahedron]", "Fe2": "8 Fe (2 at 2.48, 4 at 2.55 and 2 at 2.69 Å), 2 Ge at 2.58 Å and 2 Zn at 2.62 Å [anticuboctahedron]", "Zn": "12 Fe (6 at 2.58 and 6 at 2.62 Å) [anticuboctahedron]", "Ge": "12 Fe (6 at 2.58 and 6 at 2.62 Å) [anticuboctahedron]"}, "shortest_distances_of_other_pairs_Å": {"Zn–Ge": 3.65}, "lowest_mixture_of_other_formulas": [{"formula": "Fe9Ge", "space_group": "C2/m", "share_of_atoms": 0.532, "formation_energy_eV_per_atom": -0.05, "structure_is_by_analogy": true}, {"formula": "Fe3Ge", "space_group": "Pm-3m", "share_of_atoms": 0.287, "formation_energy_eV_per_atom": -0.075, "structure_is_from": "the Materials Project"}, {"formula": "Fe4Zn9", "space_group": "I-43m", "share_of_atoms": 0.181, "formation_energy_eV_per_atom": -0.031, "structure_is_from": "the Materials Project"}], "energy_above_that_mixture_meV_per_atom": 45}, "structure": {"cell": {"a": 5.168, "c": 4.216}, "sites": [["Fe", "3j", 0.5067, 0.4933, 0], ["Fe", "3k", 0.8268, 0.1732, 0.5], ["Zn", "1a", 0, 0, 0], ["Ge", "1d", "1/3", "2/3", 0.5]], "relaxed_in": "r²SCAN", "before_relaxation": {"source": "a calculated one from the Alexandria database", "space_group": "P-6m2", "cell": {"a": 5.157, "c": 4.182}, "sites": [["Fe", "3j", 0.5066, 0.4934, 0], ["Fe", "3k", 0.8279, 0.1721, 0.5], ["Zn", "1a", 0, 0, 0], ["Ge", "1d", "1/3", "2/3", 0.5]]}}, "run_times": {"relaxation_and_ground_state": ["The learned potential PET-OMat, first guess at the structure, which DFT may not use (8 atoms): 10 s on 4 vCPUs (AMD EPYC).", "r²SCAN single point, 6 runs (8 atoms): from 11 s (150 k-points, spin-polarised) to 38 s (1,200 k-points, spin-polarised) on 4 vCPUs (AMD EPYC), summing to 2.0 min.", "r²SCAN single point, 6 runs (16 atoms, spin-polarised): from 10 s (320 k-points, light settings) to 47 s (448 k-points) on 16 vCPUs (AMD EPYC), summing to 2.0 min.", "r²SCAN relaxation, 3 runs (spin-polarised): from 16 s (8 atoms, 576 k-points, 7 steps) to 25 s (16 atoms, 180 k-points, 6 steps) on 16 vCPUs (AMD EPYC), summing to 60 s.", "r²SCAN single point, with its SCF unconverged (8 atoms, 640 k-points, spin-polarised, light settings): 6.2 min on 4 vCPUs (AMD EPYC).", "r²SCAN single point (8 atoms, 640 k-points, spin-polarised, light settings): 86 s on 16 vCPUs (AMD EPYC).", "r²SCAN single point with band energies (8 atoms, 1,200 k-points, bands at 209 k-points, spin-polarised): 27 s on 16 vCPUs (AMD EPYC).", "Together these used 1.9 vCPU-hours."]}}